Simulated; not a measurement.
{"title": "A matched pair for the selective deposition of TaN: Ta(NtBu)(NMe₂)₃, with aniline as the inhibitor, on Mo(110) and on SiO₂", "precursor": "Ta(NtBu)(NMe₂)₃ [(tert-butylimido)tris(dimethylamido)tantalum]", "inhibitor": "aniline", "series": ["Selective deposition: Ta(NtBu)(NMe₂)₃ [(tert-butylimido)tris(dimethylamido)tantalum], after aniline, on two surfaces. The first is each member in turn, and the second is amorphous SiO₂ with 4.1 OH per nm²", "Selective deposition: each precursor, after aniline, on two surfaces. The first is bare Mo(110), and the second is amorphous SiO₂ with 4.1 OH per nm²"], "method": "Plane-wave PAW DFT, on periodic slabs. Learned potentials quenched any glass and proposed the poses and paths, and r²SCAN+rVV10 refined the lowest, so it gives the structures, bond lengths and charges. The other functionals' energies are single points on those structures, with hybrids only where the slab has a gap. A lower pose or path may exist, and only a few sorts of first reaction were searched. On a layer those were up to three sorts at what is left of the surface, and one attack on the inhibitor.", "known_errors": "Such calculations failed our test of whether they predict a measured selectivity. A kinetic rule, which we fixed beforehand, turned their energies into a call of growth on one surface, on the other, or with no selectivity. It was right for 22 of 50 published cases (44%), where always saying “no selectivity” is right for 25. Of the 25 selective cases it got 6 and had 3 backwards, and it called 9 of the other 25 selective. Where all the functionals agreed it was right for 19 of 38. On 24 further cases it got 11, as does that same guess. This tests the slabs, the energies and that rule together, and says nothing of any one energy's accuracy. The simpler comparisons of rates that are given here weren't tested themselves, and neither they nor the methods' agreement should be read as a forecast of whether or where a film grows. Each surface is one small, ideal patch, which is taken to stay as it is. A rate is that of the most reactive site that was found, however scarce, so a face with few such sites can seem as reactive as one with many. Steps, grain boundaries, dirt, later reactions, the precursor's decomposition in the gas and the growth of nuclei are left out, so a ratio of first steps' rates isn't a film's selectivity. This method's transition states missed our check against measurements: r²SCAN+rVV10 put 18 of 19, mostly of small molecules on silicon and metals, lower against the gas than experiments do, and was off by 0.38 eV on average (76% of their mean size, or 3.7 decades in a rate at 250 °C), and rev-vdW-DF2 by 0.30 eV (59%). A second check judged r²SCAN+rVV10's mean errors by pass marks that we fixed beforehand. Its measurements are mostly of small molecules, and its desorptions mostly of weakly bound ones, near 200 K. The 55 free-energy barriers to desorption from metals were 22% off, mostly too high, which passes, but is no better than guessing one value for all (rev-vdW-DF2 was 30% off, mostly too low, and misses). Without Au and Ag r²SCAN+rVV10's error is 32%, which would miss. The 31 on bare oxides and graphite were 18% off, which passes (rev-vdW-DF2 was 29% off, and misses). The 20 prefactors of desorption were 1.5 decades off, mostly too high, which only just passes, but is no better than guessing one value for all. The 16 free-energy barriers to a first reaction on metals were 26% off, mostly too low, which misses (rev-vdW-DF2 was 26% off, mostly too low, and misses). The 14 free-energy barriers to a layer's decomposition on metals were 51% off, mostly too high, which misses, and is no better than guessing one value for all (rev-vdW-DF2 was 50% off, and misses). The worst was four times too high, in a perfect layer that left its fragments no free site, and 3 more layers gave no value. The 10 chances that a precursor reacts at a collision were 4.2 decades off, too high in 8, which misses, and is no better than guessing one value for all (rev-vdW-DF2 was 4.0 decades off, too high in 8, and misses). About half of those references are our estimates from the dose that saturates a face, whereas the calculation is for its best site. The 12 chances that H₂ or CH₄ reacts at a collision with a metal were 1.6 decades off, too high in 12, which passes (rev-vdW-DF2 was 1.0 decades off, too high in 10, and passes). The 43 full layers' densities were 27% off, which misses. On metals the outcome was right for 42 of 43 molecules that react on heating, and 18 of 27 that leave whole, which misses. Another 5 of its slowest cases hadn't ended. No rate was checked for a precursor of Mo, Ru or Hf, on a native oxide, or for any precursor on a layer. The SiO₂ slab isn't in its lowest form. The values here count from the slab as it was prepared, unless they say otherwise.", "definitions": "Energies are electronic ones, in eV, with no zero-point term. A binding energy, a top and a reaction energy count from the surface and the molecule apart, and are negative where they lie lower. A reaction's top is its highest saddle, or what stands in for one, and its products may lie higher still. Its barrier is that top above the whole molecule's bound state, as it's given. No barrier was searched between that state and the gas or a path's start, so the desorption barrier is taken as the binding's size. A reaction's values are those of the site where its path was followed, and its product may lie lower at another. A table of the fastest reaction's rates takes each method's own fastest at each temperature. But on a layer each reaction's way in from the gas was followed too, and gives the top where it's the harder step. A star marks what is bound to the surface, and ·H a molecule or ligand that has taken up a hydrogen.", "rates": {"about": "Rates are by transition-state theory, from each named method's energies on r²SCAN+rVV10's structures, with a value for each temperature. The spread is the range of the methods' logarithms. rev-vdW-DF2 and optB88-vdW are close kin, so their agreement shows little. Gases are ideal, with their translation, rigid rotation, symmetry number and spin. Calculated vibrations are r²SCAN+rVV10's harmonic ones, of the whole molecule and of the surface's light atoms that it engages. A small imaginary one counts as real, and any under 50 cm⁻¹ is raised to that. Estimated vibrations come from a rule of ours, which turns a gas's rigid motions into soft vibrations and is fitted to calculated ones, so their prefactors are only typical ones. On 919 calculated states, most of them outside that fit, it misses the free energy's thermal part by 12% on average (about 13-fold in a rate at 280 °C), and by far more with bulky ligands, so it's shifted to match a like calculated state where there is one. For a bulky precursor that is bonded or reacting on an insulator's layer, that shift instead comes from fits of ours to how tightly its structure is held, made on about 4,000 calculated states. With each face left out in turn, they miss those states' thermal part by 5% on average (about threefold in a rate at 250 °C). They're less sure in the most crowded states, and at a top that is no saddle. On a conductor's layer the same fits are used, and are less sure, since they were made on insulators. They're corrected there by half of their mean miss on the clean face, for that precursor or else for others. Every site is taken to cover 0.2 nm², to match the calculated one, to ignore its neighbours and to trap each molecule that strikes it while it's empty. Desorption follows from that by detailed balance. “At once” marks a constant over kT/h, about 10¹³ s⁻¹, where this theory fails and no spread is given. A reaction's rate is how fast an unreacted site is converted for good, if that were its only reaction. A product can fall back until its by-product leaves, or until a further step uses it up, which is assumed to take a second. Only the time that a site spends unreacted is counted, so a rate can exceed that step's. A reaction with no barrier, whose product lies below the bound molecule, is taken straight from the gas, with no wait as that molecule, so its rate is an upper limit. An H atom that splits off an arriving molecule on a metal is assumed not to return. The rate includes the wait for a molecule, so it can't exceed the collisions, and methods that all reach that limit may still differ on the barrier. Tunnelling, other conformers and a weakly bound molecule's free gliding are left out, so the spread isn't the whole error. These are single steps on an ideal face, and not rates of growth.", "celsius": [150, 250, 350], "pressures_Pa": {"precursor": 10, "inhibitor": 100}}, "surfaces": {"Mo(110)": {"is": "bare Mo(110)", "work_function_eV": {"r²SCAN+rVV10": 4.74}}, "SiO₂": {"is": "amorphous SiO₂ with 4.1 OH per nm²", "note": "This is one patch of 1.5 nm² of one glass, whose sites differ from each other and from other patches'. It has strained small rings, and hollows about 5 Å deep.", "slab's_band_edges_from_the_vacuum_eV": {"r²SCAN+rVV10": {"highest_filled": -8.15, "lowest_empty": -1.93}, "HSE06-D3(BJ)": {"highest_filled": -9.09, "lowest_empty": -1.75}}}}, "precursor_on_the_clean_surfaces": {"Mo(110)": {"cell": "1.12 nm², 64 atoms before the gas, 3×3 k-points and 510 eV", "whole_molecule": {"held_by": "4 bonds between its Ta and the face's Mo and 3 bonds between its N and the face's Mo", "shortest_distances_Å": {"its Ta to the face's Mo": 2.68, "its N to the face's Mo": 2.04}, "its_most_stretched_bond": "Ta–N, by 15%", "bader_charge_of_the_bound_molecule_e": -0.97, "binding_energy_eV": {"r²SCAN+rVV10": -4.12, "rev-vdW-DF2": -3.64, "optB88-vdW": -3.7, "spread": "0.48 eV (12%)"}, "vibrations": "calculated", "desorption": {"log10_prefactor_per_second_at_250_C": 23.4, "log10_rate_constant_per_second": {"r²SCAN+rVV10": [-25.9, -16.4, -10.0], "rev-vdW-DF2": [-20.1, -11.8, -6.1], "optB88-vdW": [-20.9, -12.4, -6.6], "spread": [5.8, 4.6, 3.9]}}}, "fastest_reaction_by_r²SCAN+rVV10_at_250_C": {"equation": "Ta(NtBu)(NMe₂)₃ → C₁₀H₂₆N₄Ta* + H*, by C–H scission", "doubts": ["Some of these results are doubtful; see the notes after them."], "sort": "scission of one of its C–H bonds", "lengths_at_its_top_Å": {"C–H, parting": 1.39}, "bader_charge_of_the_gas's_atoms_at_its_end_e": -1.78, "reaction_energy_eV": {"r²SCAN+rVV10": -4.94, "rev-vdW-DF2": -4.32, "optB88-vdW": -4.21, "spread": "0.73 eV (15%)"}, "vibrations": "calculated and estimated", "log10_prefactor_per_second_at_250_C": 13.3, "notes_on_the_results": {"doubts": ["On its path the molecule comes near its periodic image, so the values include that contact.", "Its reaction energy is that of a lower form of the product, to which no way was calculated."]}}, "other_reactions": [{"equation": "Ta(NtBu)(NMe₂)₃ → Ta(NtBu)(NMe₂)₂* + NMe₂*", "r²SCAN+rVV10": {"reaction_energy_eV": -4.5}}, {"equation": "Ta(NtBu)(NMe₂)₃ → Ta(NMe₂)₃* + NtBu*", "doubts": ["Some of these results are doubtful; see the notes after them."], "r²SCAN+rVV10": {"reaction_energy_eV": -4.83}, "notes_on_the_results": {"doubts": ["On its path the molecule comes near its periodic image, so the values include that contact.", "Its reaction energy is that of a lower form of the product, to which no way was calculated."]}}]}, "SiO₂": {"cell": "1.45 nm², 101 atoms before the gas, 1×1 k-points and 540 eV", "whole_molecule": {"held_by": "1 hydrogen bond between its N and the face's H", "shortest_distances_Å": {"its N to the face's H": 1.63}, "its_most_stretched_bond": "Ta–N, by 3%", "bader_charge_of_the_bound_molecule_e": 0.14, "binding_energy_eV": {"r²SCAN+rVV10": -1.41, "rev-vdW-DF2": -1.31, "optB88-vdW": -1.71, "HSE06-D3(BJ)": -1.52, "ωB97M-V": -1.38, "spread": "0.40 eV (28%)"}, "vibrations": "calculated", "desorption": {"log10_prefactor_per_second_at_250_C": 20.2, "log10_rate_constant_per_second": {"r²SCAN+rVV10": [4.3, 7.4, 9.4], "rev-vdW-DF2": [5.4, 8.3, 10.2], "optB88-vdW": [0.7, 4.4, 6.9], "HSE06-D3(BJ)": [2.9, 6.3, 8.5], "ωB97M-V": [4.6, 7.6, 9.6], "spread": [4.7, 3.9, 3.3]}}}, "fastest_reaction_by_r²SCAN+rVV10_at_250_C": {"equation": "O–H* + Ta(NtBu)(NMe₂)₃ → O–Ta(NtBu)(NMe₂)₂* + HNMe₂", "doubts": ["Some of these results are doubtful; see the notes after them."], "sort": "exchange of its NMe₂ with the face's O–H", "lengths_at_its_top_Å": {"O–H, parting": 1.55, "H–N, forming": 1.07, "Ta–O, forming": 3.28}, "reaction_energy_with_the_by_product_in_the_gas_eV": {"r²SCAN+rVV10": -1.34, "rev-vdW-DF2": -1.25, "optB88-vdW": -1.52, "HSE06-D3(BJ)": -1.52, "ωB97M-V": -1.43, "spread": "0.27 eV (20%)"}, "the_same_with_the_product_settled_to_a_lower_form_which_the_rates_do_not_use_eV": {"r²SCAN+rVV10": -1.51, "rev-vdW-DF2": -1.41, "optB88-vdW": -1.68, "HSE06-D3(BJ)": -1.66, "ωB97M-V": -1.52, "spread": "0.27 eV (18%)"}, "desorption_barrier_of_the_by_product_eV": {"r²SCAN+rVV10": 0.79, "rev-vdW-DF2": 0.67, "optB88-vdW": 0.79, "HSE06-D3(BJ)": 0.67, "ωB97M-V": 0.8, "spread": "0.13 eV (16%)"}, "vibrations": "calculated", "log10_prefactor_per_second_at_250_C": 12.2, "notes_on_the_results": {"doubts": ["Another proposed path, which might be lower, came to nothing in DFT.", "Its saddle is very loose, or another motion's."]}}, "other_reactions": [{"equation": "O–H* + Ta(NtBu)(NMe₂)₃ → O–Ta(NHtBu)(NMe₂)₃*", "r²SCAN+rVV10": {"reaction_energy_eV": -2.49}, "notes_on_the_results": {"doubts": ["No barrier was found."]}}]}}, "inhibitor_on_the_clean_surfaces": {"Mo(110)": {"cell": "1.12 nm², 64 atoms before the gas, 3×3 k-points and 510 eV", "whole_molecule": {"held_by": "10 bonds between its C and the face's Mo and 1 bond between its N and the face's Mo", "shortest_distances_Å": {"its C to the face's Mo": 2.2, "its N to the face's Mo": 2.3}, "its_most_stretched_bond": "C–C, by 5%", "bader_charge_of_the_bound_molecule_e": -0.97, "binding_energy_eV": {"r²SCAN+rVV10": -3.47, "rev-vdW-DF2": -3.16, "optB88-vdW": -2.94, "spread": "0.53 eV (15%)"}, "vibrations": "calculated", "desorption": {"log10_prefactor_per_second_at_250_C": 19.2, "log10_rate_constant_per_second": {"r²SCAN+rVV10": [-22.3, -14.3, -9.0], "rev-vdW-DF2": [-18.6, -11.3, -6.4], "optB88-vdW": [-16.0, -9.2, -4.7], "spread": [6.3, 5.1, 4.3]}}}, "fastest_reaction_by_r²SCAN+rVV10_at_250_C": {"equation": "aniline → NHPh* + H*, by N–H scission", "doubts": ["Some of these results are doubtful; see the notes after them."], "sort": "scission of its N–H bond", "lengths_at_its_top_Å": {"N–H, parting": 1.4}, "bader_charge_of_the_gas's_atoms_at_its_end_e": -1.69, "reaction_energy_eV": {"r²SCAN+rVV10": -3.72, "rev-vdW-DF2": -3.34, "optB88-vdW": -3.16, "spread": "0.56 eV (15%)"}, "vibrations": "calculated", "log10_prefactor_per_second_at_250_C": 13.4, "notes_on_the_results": {"doubts": ["By r²SCAN+rVV10 at 250 °C its H could return within a second, so its rate holds only if that H is carried off.", "Its reaction energy is that of a lower form of the product, to which no way was calculated."]}}, "other_reactions": [{"equation": "aniline → C₆H₆N* + H*, by C–H scission", "r²SCAN+rVV10": {"reaction_energy_eV": -3.48}}]}, "SiO₂": {"cell": "1.45 nm², 101 atoms before the gas, 1×1 k-points and 540 eV", "whole_molecule": {"held_by": "1 hydrogen bond between its N and the face's H", "shortest_distances_Å": {"its N to the face's H": 1.73}, "bader_charge_of_the_bound_molecule_e": 0.11, "binding_energy_eV": {"r²SCAN+rVV10": -1.13, "rev-vdW-DF2": -1.03, "optB88-vdW": -1.3, "HSE06-D3(BJ)": -1.16, "ωB97M-V": -1.17, "spread": "0.27 eV (24%)"}, "vibrations": "calculated", "desorption": {"log10_prefactor_per_second_at_250_C": 17.4, "log10_rate_constant_per_second": {"r²SCAN+rVV10": [5.1, 7.5, 9.0], "rev-vdW-DF2": [6.3, 8.5, 9.9], "optB88-vdW": [3.1, 5.8, 7.7], "HSE06-D3(BJ)": [4.7, 7.2, 8.8], "ωB97M-V": [4.7, 7.1, 8.7], "spread": [3.2, 2.7, 2.2]}}}, "fastest_reaction_by_r²SCAN+rVV10_at_250_C": {"equation": "OH* + aniline → NHPh* + H₂O", "doubts": ["Some of these results are doubtful; see the notes after them."], "sort": "condensation of its N–H with the face's O–H group", "lengths_at_its_top_Å": {"N–H, parting": 1.34, "O–H, parting": 1.34, "Si–N, forming": 1.85, "H–O, forming": 1.18}, "desorption_barrier_of_the_by_product_eV": {"r²SCAN+rVV10": 0.5, "rev-vdW-DF2": 0.38, "optB88-vdW": 0.46, "HSE06-D3(BJ)": 0.39, "ωB97M-V": 0.47, "spread": "0.12 eV (24%)"}, "vibrations": "calculated", "log10_prefactor_per_second_at_250_C": 11.8, "notes_on_the_results": {"doubts": ["An approximate top stands in for its transition state, so its rate is rough.", "Its top is a saddle that a separate search of ours found, and wasn't converged again here."]}}, "other_reactions": [{"equation": "aniline → NHPh* + H*, by N–H scission, opening one of the face's Si–O bonds", "r²SCAN+rVV10": {"reaction_energy_eV": -0.46}, "notes_on_the_results": {"doubts": ["At 250 °C its product mostly falls back."]}}]}}, "inhibitor_layers": {"Mo(110)": {"form": "a layer of C₆H₆N from aniline, held by N–Mo and C–Mo bonds (aniline → C₆H₆N* + ½ H₂)", "molecules_in_the_cell": 4, "molecules_per_nm2": 2.6, "height_Å": 2.8, "bonds_to_the_face": {"N–Mo": {"for_each_molecule": 2.2, "mean_Å": 2.29}, "C–Mo": {"for_each_molecule": 9.5, "mean_Å": 2.43}}, "share_of_the_face_hidden_from_above": 0.93, "widest_opening_from_above_Å": 1.1, "widest_opening_with_one_missing_Å": 4.7, "energy_of_adding_the_first_eV": {"r²SCAN+rVV10": -3.3, "rev-vdW-DF2": -3.06, "optB88-vdW": -2.84, "spread": "0.46 eV (14%)"}}, "SiO₂": {"form": "a layer of C₆H₆N from aniline, held by N–Si bonds, in place of some of the face's OH (aniline + OH* → C₆H₆N* + H₂O)", "molecules_in_the_cell": 5, "molecules_per_nm2": 3.4, "height_Å": 3.9, "bonds_to_the_face": {"N–Si": {"mean_Å": 1.7}}, "hydrogen_bonds": {"the face's O–H to its N": {"for_each_molecule": 0.2, "mean_Å": 1.78}, "its N–H to the face's O": {"for_each_molecule": 0.2, "mean_Å": 2.17}}, "share_of_the_face_hidden_from_above": 0.81, "widest_opening_from_above_Å": 3.2, "widest_opening_with_one_missing_Å": 4.3, "energy_of_adding_the_first_eV": {"r²SCAN+rVV10": 0.11, "rev-vdW-DF2": 0.12, "optB88-vdW": -0.07, "HSE06-D3(BJ)": -0.05, "ωB97M-V": 0.0, "spread": "0.19 eV (173%)"}, "notes_on_the_results": {"doubts": ["By r²SCAN+rVV10 this form wouldn't be taken up in 100 s at 100 Pa and then stay for a second, between 100 and 300 °C, so the layer may not form.", "At 200 °C, with the inhibitor at 100 Pa and what it gives off at 0.1 Pa, this layer's free energy is about 0.4 eV a cell above that of a layer of 1 molecule, by r²SCAN+rVV10 and a lone molecule's thermal terms. So it would fill only with more of the inhibitor, or less of that gas."]}}}, "precursor_on_a_full_layer": {"Mo(110)": {"not_searched": ["The clean face's reaction Ta(NtBu)(NMe₂)₃ → Ta(NMe₂)₃* + NtBu* wasn't searched here."], "whole_molecule": {"held_by": "no bond or hydrogen bond, going by distances", "shortest_distances_Å": {"its H to an inhibitor's H": 2.06}, "height_of_its_Ta_above_the_undisturbed_layer's_highest_heavy_atom_Å": 3.9, "bader_charge_of_the_bound_molecule_e": -0.01, "binding_energy_eV": {"r²SCAN+rVV10": -0.95, "rev-vdW-DF2": -0.81, "optB88-vdW": -1.12, "spread": "0.31 eV (33%)"}, "vibrations": "estimated", "desorption": {"log10_prefactor_per_second_at_250_C": 19.8, "log10_rate_constant_per_second": {"r²SCAN+rVV10": [9.8, 11.7, 13.0], "rev-vdW-DF2": [11.5, "at once", "at once"], "optB88-vdW": [7.8, 10.1, 11.6], "spread": [3.7, null, null]}}}, "fastest_reaction_by_r²SCAN+rVV10_at_250_C": {"equation": "[C₆H₅N]H* + Ta(NtBu)(NMe₂)₃ → [C₆H₅N]Ta(NtBu)(NMe₂)₂* + HNMe₂, where the inhibitor's group is in square brackets", "sort": "an attack at the inhibitor's own N–H", "lengths_at_its_top_Å": {"N–H, parting": 1.31, "H–N, forming": 1.34, "Ta–N, forming": 2.43}, "reaction_energy_with_the_by_product_in_the_gas_eV": {"r²SCAN+rVV10": -0.37, "rev-vdW-DF2": -0.19, "optB88-vdW": -0.42, "spread": "0.23 eV (62%)"}, "desorption_barrier_of_the_by_product_eV": "The products lie under 0.1 eV higher apart than where the path ended, which may be a strained state.", "vibrations": "estimated", "log10_prefactor_per_second_at_250_C": 10.1}, "other_reactions": [{"equation": "Ta(NtBu)(NMe₂)₃ → C₁₀H₂₆N₄Ta* + H*, by C–H scission, where the product has changes beyond this equation (1 C–C bond formed with an inhibitor's C)", "doubts": ["Some of these results are doubtful; see the notes after them."], "r²SCAN+rVV10": {"reaction_energy_eV": -0.89}, "notes_on_the_results": {"doubts": ["Its saddle wasn't followed down to the reactants and the products.", "Other bonds changed too, or an inhibitor was pushed up, and the energies include that."]}}]}, "SiO₂": "It wasn't calculated, since this layer isn't shown to stay at any of these temperatures, by any of the methods."}, "precursor_on_a_layer_with_one_molecule_missing": {"Mo(110)": {"not_searched": ["No further reaction was searched, since in the learned potential the precursor reacts freely with the face itself."], "whole_molecule": {"held_by": "no bond or hydrogen bond, going by distances", "shortest_distances_Å": {"its H to the face's Mo": 2.82}, "height_of_its_Ta_above_the_undisturbed_layer's_highest_heavy_atom_Å": 3.4, "bader_charge_of_the_bound_molecule_e": -0.05, "binding_energy_eV": {"r²SCAN+rVV10": -1.16, "rev-vdW-DF2": -0.95, "optB88-vdW": -1.24, "spread": "0.29 eV (25%)"}, "vibrations": "estimated", "desorption": {"log10_prefactor_per_second_at_250_C": 19.8, "log10_rate_constant_per_second": {"r²SCAN+rVV10": [7.2, 9.7, 11.3], "rev-vdW-DF2": [9.8, 11.8, 13.0], "optB88-vdW": [6.3, 8.9, 10.7], "spread": [3.5, 2.9, 2.3]}}}}, "SiO₂": "It wasn't calculated, since this layer isn't shown to stay at any of these temperatures, by any of the methods."}, "comparison": {"about": "These are calculated steps on ideal slabs, and no forecast of whether or where a film grows, even where the methods agree. A rule that we built on such steps called 22 of 50 published cases of selective deposition rightly (44%), where always saying “no selectivity” gets 25. What follows comes from the same states as the rates above. The precursor's uptake is how often an empty site gains it for at least a second. Where the bound molecule stays that long, every collision is assumed to count, less any that a calculated saddle before that state turns back. Otherwise it's the collisions times the chance of its likeliest reaction that leaves its central atom there. It has a range where a product can fall back or carry that atom off, or where the whole molecule, if it ignored its neighbours, would fill most sites but leaves within a second, as the further step that uses that state up takes a second or no time. Where r²SCAN+rVV10 has a by-product leave within that second, its calculated exit is the further step, and gives no range. By our own criterion the inhibitor stays where a lone molecule takes the layer's form within 100 s at 100 Pa, and then can't return to the gas within a second. A form that loses an H to a metal, or an acidic one to a bare metallic nitride's N or a metal's adsorbed O (whose hop to the metal is assumed), stays instead unless it's over 0.2 eV uphill in free energy, with that H adsorbed or gone as H₂ at 0.1 Pa, and always where we lack the H's energy. The layer is then taken to be complete, unless heat removes one of its molecules, or takes one over the top of a scission on a metal (other than a β hydrogen's), within a second, which may only thin it, and the precursor then has no rate. Nor has it where a form that wouldn't last crosses such a top, or loses one of two fragments other than H, sooner than it returns to the gas. Otherwise, where no form stays the surface is taken to be clean, though a few molecules may still break there, and where only another form does, whose layer wasn't calculated, the precursor has no rate. A layer is full by our own cut-off on what a further molecule gains, and a missing molecule's site is as it was before the inhibitor came. Further bonds, cross-links and reactions of a molecule's leftover ligands are left out, and only a few sorts of loss were searched. A form that has given off a by-product is assumed not to return, though on a hydroxylated oxide it might, by taking a neighbouring OH's proton.", "the_inhibitor's_fate": {"Mo(110)": {"note": "These leave out its decomposition, which has no calculated rate.", "r²SCAN+rVV10": ["stays unless it decomposes", "stays unless it decomposes", "stays unless it decomposes"], "rev-vdW-DF2": ["stays unless it decomposes", "stays unless it decomposes", "stays unless it decomposes"], "optB88-vdW": ["stays unless it decomposes", "stays unless it decomposes", "stays unless it decomposes"]}, "SiO₂": {"r²SCAN+rVV10": ["reacts too slowly to stay", "reacts too slowly to stay", "reacts too slowly to stay"], "rev-vdW-DF2": ["reacts too slowly to stay", "reacts too slowly to stay", "reacts too slowly to stay"], "optB88-vdW": ["reacts too slowly to stay", "reacts too slowly to stay", "reacts too slowly to stay"], "HSE06-D3(BJ)": ["reacts too slowly to stay", "reacts too slowly to stay", "reacts too slowly to stay"], "ωB97M-V": ["reacts too slowly to stay", "reacts too slowly to stay", "reacts too slowly to stay"]}}, "log10_of_the_precursor's_uptake_on_Mo(110)_over_that_on_SiO₂": {"without the inhibitor": {"r²SCAN+rVV10": [0.0, 0.0, 0.1], "rev-vdW-DF2": [0.0, 0.0, 0.1], "optB88-vdW": [0.0, 0.0, 0.0], "spread": [0.0, 0.0, 0.1]}}, "at_250_C": {"the inhibitor": "By r²SCAN+rVV10, on Mo(110) the inhibitor stays unless it decomposes, and on SiO₂ it reacts too slowly to stay. On Mo(110) no rate is given for the layer's loss by heat or NH₃. On SiO₂ the inhibitor would react in about 10^4.9 s, so a longer dose or a slightly lower barrier would leave some of it. On SiO₂ the inhibitor's own barrier is rough, as its top is no saddle.", "without the inhibitor": "By r²SCAN+rVV10, on Mo(110) the precursor binds by 4.1 eV and stays, and is assumed to be taken up at every collision, which is an upper limit, as any barrier on its way in is left out. On SiO₂ the precursor is taken up by reacting (O–H* + Ta(NtBu)(NMe₂)₃ → O–Ta(NtBu)(NMe₂)₂* + HNMe₂), at about 10^4 s⁻¹. Its calculated uptake is within tenfold on the two by all 3 methods. It's over 1 s⁻¹ on both by all 3 methods."}}, "run_times": {"about": "Measured hours of all the calculations that this pair draws on, most of which other records share. A card is a GPU.", "programs": ["dft", "dft", "PET-MAD-S 1.6.0", "dft-python", "simple-dftd3 1.7"], "r²SCAN+rVV10": {"core_hours": 1506.92}, "rev-vdW-DF2": {"core_hours": 153.2}, "optB88-vdW": {"core_hours": 158.21}, "HSE06-D3(BJ)": {"core_hours": 29.64, "card_hours": 0.09}, "ωB97M-V": {"core_hours": 84.13, "card_hours": 0.17}, "searches, and other runs": {"core_hours": 444.79, "card_hours": 0.25}}}